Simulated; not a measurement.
{"formula": "CuAl5Se8", "space_group": "C2", "property": "Pockels effect", "method": {"name": "r²SCAN perturbation theory for χ⁽²⁾, the Raman tensors, the Born charges and the vibrations at Γ, in a clamped cell at 0 K and at low optical frequency", "program": "The DFT code, with our own scripts for combining those by Veithen, Gonze and Ghosez's formula", "known_error": "In our tests on ten bulk crystals with gaps over 1.5 eV in r²SCAN, a main entry was typically 16% from the measured one and 0.6 to 1.3 times it, but three or four times off against films of AlN and GaN, and other entries were rougher."}, "notes": ["r is in Voigt's notation, with x, y and z along a, b and c. Symmetry gives the entries that aren't listed, and all change sign in the inverted crystal.", "Each largest value is over all polarisations of the light and directions of the field. The field's sense, which isn't given, is the one that makes r positive, and its parts' signs follow that.", "A field E changes the refractive index n by −n³rE/2.", "Copper's filled 3d levels lie too high in r²SCAN, which often makes the gap far too narrow, so the electrons' response may be several times too large.", "The electrons' and the ions' parts are given for the six largest entries only.", "The remaining notes are on the crystal's structure and ground state.", "r²SCAN puts Cu's and Ag's filled d levels too high, so such a compound's gap is typically 0.6 to 1.1 eV too narrow, and can close."], "values": {"largest_r_pm_per_V": 1.75, "largest_n3r_pm_per_V": 25.2, "largest_n3r_over_the_permittivity_along_the_field_pm_per_V": 3.0, "of_the_largest_r": {"light_polarised": "at θ = 85° from z and φ = 39° from x", "field": "at θ = 85° from z and φ = 41° from x", "electrons_part_pm_per_V": 1.47, "ions_part_pm_per_V": 0.28, "clamped_permittivity_along_the_field": 8.41, "vibrations_that_give_most": [{"frequency_cm-1": 138, "part_pm_per_V": 0.25, "kinetic_energy": "87% on Se and 11% on Al"}, {"frequency_cm-1": 298, "part_pm_per_V": -0.18, "kinetic_energy": "75% on Al and 25% on Se"}]}, "r_pm_per_V": {"r12": -1.37, "r61": -1.32, "r32": 1.15, "r43": 1.14, "r22": -0.73, "r52": -0.31, "r41": -0.3, "r63": -0.3}, "electrons_parts_pm_per_V": {"r12": -1.11, "r61": -1.1, "r32": 0.89, "r43": 0.88, "r22": -0.62, "r52": -0.34}, "ions_parts_pm_per_V": {"r12": -0.26, "r61": -0.22, "r32": 0.26, "r43": 0.26, "r22": -0.11, "r52": 0.03}, "refractive_indices_for_light_polarised": {"at θ = 21° from z and φ = 180° from x": 2.423, "at θ = 69° from z and φ = 0° from x": 2.432, "along b": 2.435}}, "structure": {"cell": {"a": 7.825, "b": 10.919, "c": 7.829, "beta": 90.22}, "sites": [["Cu", "2a", 0, 0, 0], ["Al", "2a", 0, 0.5138, 0], ["Al", "2b", 0, 0.502, 0.5], ["Al", "2b", 0, 0.9884, 0.5], ["Al", "4c", 0.2379, 0.7514, 0.2439], ["Se", "4c", 0.0023, 0.3729, 0.2481], ["Se", "4c", 0.0131, 0.8698, 0.7503], ["Se", "4c", 0.2462, 0.1287, 0.4942], ["Se", "4c", 0.2479, 0.1322, 0.0074]], "relaxed_in": "r²SCAN", "starting_structure": "a guess, made by putting other elements into another crystal's structure, and relaxing or resizing it with learned potentials"}, "ground_state": {"method": "r²SCAN", "program": "dft", "energy_above_hull_meV_per_atom": 0, "magnetic_order": "none"}, "notes_on_the_results": {"notes": ["The electrons' response keeps r²SCAN's own gap, which is about 1.6 eV on its k-mesh, though a mesh can miss the band edges. The cell is clamped, as above its acoustic resonances, so the part that a piezoelectric strain adds is left out.", "The product n³r is largest for about the same light and field as r.", "The ratio of n³r to the clamped permittivity along the field is largest for about the same light and field as r."]}, "run_times": {"this_property": ["r²SCAN DFPT Raman tensors and χ⁽²⁾ with their ground state (14 atoms, 48 k-points, 6×6×6 k-mesh for the density and further k-points of its own for the field's response): 7.5 min on 16 vCPUs (Intel Xeon).", "r²SCAN DFPT Γ-point phonons, permittivity and Born charges with their ground state (14 atoms, 48 k-points, further k-points of its own for the field's response): 2.6 min on 16 vCPUs (Intel Xeon).", "Together these used 2.7 vCPU-hours."]}}